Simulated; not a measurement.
{"formula": "BaMo2(PO4)3", "space_group": "R-3c", "property": "a calculation that gave no result", "of": {"calculation": "magnetocrystalline anisotropy", "settings": {"functional": "r2SCAN", "self-consistent": false}}, "method": {"name": "magnetocrystalline anisotropy, for the crystal as relaxed in r²SCAN+U (U = 2.7 eV on Mo)", "program": "dft"}, "notes": ["The remaining notes are on the crystal's structure and ground state.", "r²SCAN+U can choose the wrong magnetic order, or give one to a crystal that really has none."], "caution": "The crystal's structure or ground state is in some doubt; see the notes after the results.", "structure": {"cell": {"a": 8.637, "c": 23.912}, "sites": [["Ba", "6b", 0, 0, 0], ["Mo", "12c", 0, 0, 0.1507], ["P", "18e", 0.2872, 0, 0.25], ["O", "36f", 0.0248, 0.1946, 0.9057], ["O", "36f", 0.0473, 0.2168, 0.1979]], "relaxed_in": "r²SCAN+U (U = 2.7 eV on Mo)", "starting_structure": "a measured one from the Crystallography Open Database"}, "ground_state": {"method": "r²SCAN+U", "program": "dft", "energy_above_hull_meV_per_atom": 22, "magnetic_order": "ferromagnetic", "kind_of_order_is_decided_in_this_method": false}, "notes_on_the_results": {"notes": ["The anisotropy is not settled, since the spins' response to spin–orbit coupling could not be solved.", "The remaining notes are on the crystal's structure and ground state.", "Its volume ends 6% larger than in the measured structure from which it began, which is beyond the usual error.", "The magnetic order is undecided, since the lowest states are too close to rank with confidence.", "In its magnetic order, a distortion strains the crystal by up to 0.7% and shifts atoms by up to 0.08 Å, which is averaged out in the structure that is given.", "The ground state's Fermi level lies about 0.2 eV below a gap of about 2.9 eV, with 2 holes between them for every 36 atoms.", "The crystal comes out as a metal with its U, which suits insulators: a U favours moments, and an order of charges or orbitals that would open a gap can be missed."]}, "run_times": {"this_calculation": ["r²SCAN single point with force-theorem magnetic anisotropy, stopped by an error (36 atoms, 100 k-points, spin-polarised): 2.5 min on 16 vCPUs (AMD EPYC)."]}}